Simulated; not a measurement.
{"formula": "La7Rh4Pt", "space_group": "Cm", "property": "orbital make-up of the electronic states", "method": {"name": "r²SCAN, with Löwdin's projections of the states", "program": "our DFT code", "known_error": "In our tests on 61 crystals, our DFT code and VASP agreed within 0.05 eV on a centre and 1 point on a share nine times in ten, but another choice of orbitals often changes a share by 10 to 60% of itself, and typically moves a centre by 0.1 eV, or by 0.3 for an early metal's d and 0.7 for a metal's p."}, "notes": ["Our DFT code projects the states on free atoms' orbitals, made orthogonal by Löwdin's method, and our own script averages over energy, so counts and shares are approximate.", "A shell's centre is the mean energy of the middle 80% of its filled states, over all its element's atoms, and its marks are the means around their 10% and 90% points. Its count includes its share of the bonds, so a formally empty shell has one too.", "Energies are from the Fermi level, and states are counted down to −12 eV, or −17 for La 5d. A shell may have gaps between its marks, so its centre is a mean and needn't be a level. Weight in a distant band can pull a mark far out, and the centre too.", "Densities of states are of both spins, and are converged to about 5%, except beside narrow peaks and in dips. Those at the Fermi level are averaged over about 0.1 eV, so beside a steep edge they take in its tail.", "The rest of the states lies in shells that aren't named, such as most elements' outer s, or in no orbital, as between the atoms. Most metals' empty p shells aren't projected on, so their neighbours' counts and shares take in part of that weight.", "The d shell of La is wide enough to take in part of the neighbours' states, so its weight in the filled states and at the Fermi level can be too high.", "The f shell of La is empty in the free atom, so its count is mixed in from other states, and its weight in the filled states and at the Fermi level depends much on the projection.", "These states are calculated without spin–orbit coupling, which would split Pt 5d."], "structure": {"cell": {"a": 13.792, "b": 4.066, "c": 12.488, "beta": 105.07}, "sites": [["La", "2a", 0, 0, 0], ["La", "2a", 0.0789, 0, 0.3039], ["La", "2a", 0.2337, 0, 0.8607], ["La", "2a", 0.388, 0, 0.4103], ["La", "2a", 0.4791, 0, 0.7167], ["La", "2a", 0.6891, 0, 0.5669], ["La", "2a", 0.7794, 0, 0.1446], ["Rh", "2a", 0.0397, 0, 0.5418], ["Rh", "2a", 0.4288, 0, 0.1694], ["Rh", "2a", 0.6213, 0, 0.9328], ["Rh", "2a", 0.7336, 0, 0.3567], ["Pt", "2a", 0.8517, 0, 0.7807]], "relaxed_in": "r²SCAN", "starting_structure": "a calculated one from the Alexandria database"}, "values": {"filled_shells": {"La 5d": {"electrons_per_atom": 2.0, "centre_eV": -2.11, "lower_mark_eV": -3.8, "upper_mark_eV": -0.3}, "La 4f": {"electrons_per_atom": 0.2, "centre_eV": -2.13, "lower_mark_eV": -3.4, "upper_mark_eV": -0.4}, "Rh 4d": {"electrons_per_atom": 8.4, "centre_eV": -2.47, "lower_mark_eV": -3.1, "upper_mark_eV": -1.9}, "Pt 5d": {"electrons_per_atom": 8.9, "centre_eV": -3.84, "lower_mark_eV": -4.2, "upper_mark_eV": -3.1}}, "states_at_the_fermi_level_per_eV_per_atom": 0.67, "mean_states_per_eV_per_atom_in_ranges_from_the_fermi_level": {"−1.5 to 0 eV": 0.48, "−0.3 to 0 eV": 0.57, "0 to 0.3 eV": 0.72, "0 to 1.5 eV": 1.12}, "shares_at_the_fermi_level_percent": {"La 5d": 64, "Rh 4d": 7, "La 4f": 6, "Pt 5d": 1, "the rest": 22}, "states_at_the_fermi_level_per_eV_per_atom_of_its_element": {"La 5d": 0.74, "La 4f": 0.071, "Rh 4d": 0.14, "Pt 5d": 0.061}}, "ground_state": {"method": "r²SCAN", "program": "our DFT code", "energy_above_hull_meV_per_atom": 24, "magnetic_order": "none"}, "notes_on_the_results": {"notes": ["Within 1.5 eV of the Fermi level the density of states, per eV and atom and averaged over about 0.1 eV, is highest (1.75) at the upper end of that range. Within 1.5 eV of the Fermi level it is lowest (0.25) at −1.15 eV."]}, "run_times": {"this_property": ["Our DFT code, r²SCAN single point with density of states (12 atoms, 243 k-points, 1,734-point k-mesh for the density of states): 4.8 min on 16 vCPUs (AMD EPYC)."]}}